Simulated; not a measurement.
{"formula": "SiC", "space_group": "P6_3mc", "property": "point defect", "of": {"defect": "N on C's site", "site": ["C", "2a", 0, 0, 0.3746]}, "method": {"name": "DD-RSH-CAM supercell at one k-point, with the atoms relaxed from where r²SCAN left them after a search in PBEsol, and corrected for its size, with r²SCAN's changes of energy in a larger supercell of 228 atoms", "program": "VASP 6.6.1, with our DFT code for the band gap and the permittivities, and pydefect 0.10.1 for the correction", "known_error": "Seventeen donors' levels were 0.19 eV from measured ones on average, but the six deeper than 0.1 eV were 0.4 off and the worst 1.7; those tests had no larger supercell and no relaxation in the hybrid."}, "notes": ["An element's sites are numbered in the order in which the structure lists them.", "The remaining notes are on the crystal's structure and ground state.", "The gap in r²SCAN is typically 20 to 30% too narrow, by our tests."], "caution": "Some of these results are doubtful; see the notes after them.", "structure": {"cell": {"a": 3.078, "c": 15.106}, "sites": [["Si", "2a", 0, 0, 0], ["Si", "2b", "1/3", "2/3", 0.1668], ["Si", "2b", "1/3", "2/3", 0.8333], ["C", "2a", 0, 0, 0.3746], ["C", "2b", "1/3", "2/3", 0.0418], ["C", "2b", "1/3", "2/3", 0.7083]], "relaxed_in": "r²SCAN", "starting_structure": "a measured one from the Crystallography Open Database"}, "values": {"stable_charges": null, "transition_levels": null}, "ground_state": {"method": "r²SCAN", "program": "our DFT code", "energy_above_hull_meV_per_atom": 0, "magnetic_order": "none"}, "notes_on_the_results": {"notes": ["Charges from +1 to −1 were calculated, in a supercell of 108 atoms whose images lie 9.2 Å apart. There, at one mean-value k-point, away from Γ, VASP relaxed 26 defect structures with PBEsol, and then, with r²SCAN, the best at each charge that the defect held. A relaxation stops, often at its first step in the second functional, once it is predicted to gain under 4 meV more in the first or 8 meV in the second, and that gain is counted. One that runs out of steps may have up to 50 meV left. The size correction (after Kumagai and Oba) uses a static permittivity of 9.8 to 10.2 by axis. Each of three sites of C had its own search through the charges. The numbers here are for the site C1, on which the defect costs least in r²SCAN, to within 0.05 eV, at a charge of +1.", "VASP then relaxed the perfect cell and two of the defect's structures in DD-RSH-CAM, on the same lattice. The perfect cell's atoms hardly moved. The valence-band top is the perfect cell's highest level, moved by r²SCAN's step from its k-point to the true top, and the gap of 3.1 eV is DD-RSH-CAM's by our DFT code. DD-RSH-CAM's share of exact exchange falls from 100% at short range to 15% at long range, which is the inverse of the crystal's electronic permittivity, and is half way between at 0.3 Å.", "With r²SCAN, VASP also relaxed the states that are stable or nearly so in a larger supercell, of 228 atoms whose images lie 13.4 Å apart, and corrected them likewise. That changed their energies by +0.01 eV at +1 and −0.17 eV at 0. DD-RSH-CAM wasn't run in that cell, and its energies at those charges are given the same changes.", "Its levels in DD-RSH-CAM aren't settled, since at a charge of 0 a carrier has a wide orbital, which in so small a cell gains up to 0.3 eV too much by exchange with itself.", "Counting from the valence-band top, the study from r²SCAN's energies, in HSE06's gap of 2.9 eV, has (+1/0) shallow, about 0.081 eV from the conduction-band bottom by a hydrogen-like model.", "These further numbers aren't settled. By DD-RSH-CAM's own states, at +1 and 0, (+1/0) lies 0.18 eV below the conduction-band bottom. The energy of so spread an electron depends on the cell. At its one k-point, the perfect crystal's lowest empty level lies 0.62 eV above the conduction-band bottom, and the electron gains up to 0.26 eV by exchange with itself.", "The remaining notes are on the crystal's structure and ground state.", "One structure of this formula that might lie lower, SiC (a second form in space group R3m, with 98 atoms in its primitive cell), went uncalculated, so the energy above the hull may be too low."]}, "run_times": {"this_property": ["Our DFT code, r²SCAN DFPT permittivity and Born charges with their ground state (12 atoms, 128 k-points, 128-point k-mesh for the density and further k-points of its own for the field's response): 18 s on 4 vCPUs (AMD EPYC 9R45).", "Our DFT code, RPA@r²SCAN dielectric matrix at one q-point with its ground state (12 atoms, 9 k-points, 1,113 empty bands, 150 eV screening cutoff): 16 s on 16 vCPUs (AMD EPYC).", "Our DFT code, DD-RSH-CAM single point (12 atoms, 128 k-points): 10 s on 16 vCPUs (AMD EPYC).", "Our DFT code, r²SCAN single point (12 atoms, 128 k-points): 3 s on 4 vCPUs (AMD EPYC).", "Our DFT code, HSE06 single point (12 atoms, 128 k-points): 12 s on 16 vCPUs (AMD EPYC).", "Our DFT code, r²SCAN single point with band energies (12 atoms, 200 k-points, bands at 4 k-points): 6 s on 4 vCPUs (AMD EPYC).", "Our DFT code, r²SCAN DFPT Γ-point phonons, permittivity and Born charges with their ground state (12 atoms, 128 k-points, 128-point k-mesh for the density and further k-points of its own for the field's response): 23 s on 16 vCPUs (AMD EPYC).", "pydefect, finite-size charge corrections, 27 runs: 2 to 4 s each on 4 vCPUs, summing to 88 s.", "Its runs, timed or not, include those on the perfect crystal, and the semilocal search for the defect's structures."]}}